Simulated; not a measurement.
{"formula": "Y2TiPd9", "space_group": "P4/mmm", "property": "plasma frequency and Fermi velocity", "method": {"name": "r²SCAN", "program": "The DFT code and BoltzTraP2 26.3.1", "known_error": "In our tests on 28 metals, its plasma frequencies missed the measured ones by 13% in the median and were mostly too high, most of all in the magnets Fe and FeSn, at 1.7 and 2.6 times the measured."}, "notes": ["BoltzTraP2 interpolated the bands from 676 irreducible k-points. The sums over the Fermi surface are at 300 K, without spin–orbit coupling. The plasma frequency is Drude's, unscreened. All electrons are taken to have one mean free path λ, which isn't calculated. Correlations that make electrons heavier are left out."], "structure": {"cell": {"a": 4.032, "c": 12.066}, "sites": [["Y", "2g", 0, 0, 0.3291], ["Ti", "1a", 0, 0, 0], ["Pd", "1c", 0.5, 0.5, 0], ["Pd", "2e", 0, 0.5, 0.5], ["Pd", "2h", 0.5, 0.5, 0.3265], ["Pd", "4i", 0, 0.5, 0.1519]], "relaxed_in": "r²SCAN", "starting_structure": "a calculated one from the Alexandria database"}, "values": {"plasma_frequency_eV": 3.78, "rms_fermi_velocity_1e5_m_per_s": 5.35, "resistivity_times_mean_free_path_1e-16_ohm_m2": 20.4, "lowest_plasma_frequency_eV": 3.77, "highest_plasma_frequency_eV": 3.79, "resistivity_times_mean_free_path_along_best_axis_1e-16_ohm_m2": 19.8, "resistivity_times_mean_free_path_along_worst_axis_1e-16_ohm_m2": 21.9}, "ground_state": {"method": "r²SCAN", "program": "dft", "energy_above_hull_meV_per_atom": 3, "magnetic_order": "none"}, "notes_on_the_results": {"notes": ["The plasma frequency is 3.77 eV in the ab plane and 3.79 along c, with a root mean square of 3.78. On their own k-mesh, these sums have 0.31 states per eV and atom at the Fermi level.", "The resistivity times λ is 19.8 × 10⁻¹⁶ Ω m² in the ab plane and 21.9 along c, with a harmonic mean of 20.4."]}, "run_times": {"this_property": ["r²SCAN single point with band energies (12 atoms, 256 k-points, bands at 50 k-points): 26 s on 4 vCPUs (AMD EPYC).", "r²SCAN single point with band energies, 6 runs (12 atoms, 256 k-points): from 12 s (bands at 115 k-points) to 32 s (bands at 320 k-points) on 16 vCPUs (AMD EPYC), summing to 2.2 min.", "BoltzTraP2, band interpolation and Boltzmann transport, 4 runs (12 atoms, 8 bands): from 8 s (50 irreducible k-points) to 14 s (676 irreducible k-points) on 4 vCPUs (AMD EPYC), summing to 44 s.", "Together these used 40 vCPU-minutes."]}}